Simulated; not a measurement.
{"formula": "CuH", "space_group": "P6_3mc", "property": "the elastic constants, and the bulk, shear and Young's moduli", "method": {"name": "small strains, starting from the crystal as relaxed in PBEsol", "program": "our DFT code", "run_in": "PBEsol", "as_run": ["Our DFT code strained the relaxed crystal, in PBEsol."], "in_general": "The cell is strained slightly along each independent direction, its atoms are relaxed, and the elastic constants are read from the stresses, in the ground state's own method and magnetic order. The moduli are Hill's means for a dense polycrystal at 0 K. They say how a perfect crystal gives at first, and nothing of when it yields or breaks. Our DFT code, VASP or ABINIT gives the forces and stresses, and our own scripts fit the constants to them. Outside our DFT code they also relax the atoms, and they correct VASP's stress for its cutoff."}, "notes": ["Our DFT code strained the relaxed crystal, in PBEsol."], "values": {"bulk_modulus_in_GPa": 128, "shear_modulus_in_GPa": 35, "Young's_modulus_in_GPa": 96}, "structure": {"cell": {"a": 2.816, "c": 4.484}, "sites": [["Cu", "2b", "1/3", "2/3", 0], ["H", "2b", "1/3", "2/3", 0.3818]], "relaxed_in": "PBEsol", "starting_structure": "a measured one from the Crystallography Open Database"}, "notes_on_the_results": {"notes": ["Elastic constants in GPa (atoms relaxed under strains of about 1%, x along a and y in the plane of a and b): C₁₁ = 173, C₁₂ = 106, C₁₃ = 106, C₃₃ = 173, C₄₄ = 37.4.", "A polycrystal, by Hill's mean: bulk modulus 128 GPa, shear modulus 35.0 GPa, Young's modulus 96.3 GPa, Poisson's ratio 0.37."]}, "run_times": {"this_calculation": ["Our DFT code, PBEsol relaxation in a fixed cell for the elastic constants, 4 runs (4 atoms, 2,025 k-points, 3 steps): 4 to 10 s each on 4 vCPUs (AMD EPYC), summing to 28 s."]}}